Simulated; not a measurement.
{"formula": "ZnInAlTe3Se", "space_group": "P1", "property": "dielectric response", "method": {"name": "r²SCAN perturbation theory for the field, and r²SCAN+rVV10 finite displacements for the vibrations, at 0 K", "program": "dft", "known_error": "In our tests against measurements, in r²SCAN, electronic permittivities of main-group and closed-shell compounds were typically 4% too high (65 crystals), and static ones under 20 were 4% off (85, mostly measured at room temperature)."}, "notes": ["The indices and the reflectance, at normal incidence, hold well below the gap and above the vibrations, and the polarisability is by Clausius and Mossotti's relation. A single permittivity is a mean over directions, and the single index and the reflectance follow from the mean electronic permittivity. The principal indices are listed lowest first, and the birefringence is their spread.", "Tensors have x along a and y in the plane of a and b, and a Born tensor is that of the atom at its site's listed position, with a row for each direction of the field. An element's sites are numbered in the structure's order.", "The listed frequencies are harmonic, at Γ and transverse, with each degenerate set given once. Stability away from Γ wasn't calculated.", "The static permittivity is for a cell that keeps its shape, so it leaves out any part from a piezoelectric strain.", "The values leave out spin–orbit coupling.", "The remaining notes are on the crystal's structure and ground state.", "The gap in r²SCAN+rVV10 is typically 20 to 30% too narrow, by our tests.", "With spin–orbit coupling a gap in r²SCAN+rVV10 is usually too narrow, so it needn't be nearer the real one than the gap without."], "structure": {"cell": {"a": 5.923, "b": 5.919, "c": 7.312, "alpha": 66.11, "beta": 66.42, "gamma": 89.5}, "sites": [["Zn", "1a", 0, 0, 0], ["In", "1a", 0.7546, 0.2362, 0.4863], ["Al", "1a", 0.5191, 0.4771, 0.0029], ["Te", "1a", 0.1608, 0.6351, 0.2533], ["Te", "1a", 0.3626, 0.401, 0.7401], ["Te", "1a", 0.9152, 0.8378, 0.7411], ["Se", "1a", 0.6182, 0.1055, 0.2369]], "relaxed_in": "r²SCAN+rVV10", "starting_structure": "a calculated one from the Open Quantum Materials Database"}, "values": {"static_permittivity": 10.6, "electronic_permittivity": 7.76, "ionic_permittivity": 2.8, "refractive_index": 2.79, "principal_refractive_indices": [2.722, 2.786, 2.849], "birefringence": 0.128, "reflectance_below_the_gap": 0.223, "electronic_polarisability_Å3_per_formula_unit": 34.9, "static_permittivity_tensor": [[10.4, -0.3, 0], [-0.3, 10.4, 0], [0, 0, 10.9]], "electronic_permittivity_tensor": [[7.85, -0.3, 0.1], [-0.3, 7.78, 0.13], [0.1, 0.13, 7.66]], "born_charges_e": [{"site": "Zn", "mean": 2.07, "tensor": [[2.17, 0.42, 0], [-0.45, 2.23, 0.01], [0.02, -0.03, 1.82]]}, {"site": "In", "mean": 2.76, "tensor": [[2.54, 0.01, 0.02], [-0.06, 2.53, 0.01], [-0.03, -0.03, 3.19]]}, {"site": "Al", "mean": 2.42, "tensor": [[2.53, -0.76, 0.01], [0.75, 2.44, 0], [-0.06, -0.01, 2.28]]}, {"site": "Te1", "mean": -1.67, "tensor": [[-1.78, 0.58, 0.39], [0.44, -1.58, 0.22], [0.32, 0.26, -1.65]]}, {"site": "Te2", "mean": -1.68, "tensor": [[-1.6, -0.37, 0.55], [-0.56, -1.74, -0.54], [0.2, -0.21, -1.69]]}, {"site": "Te3", "mean": -1.71, "tensor": [[-1.61, -0.41, -0.37], [-0.51, -1.79, 0.66], [-0.07, 0.26, -1.74]]}, {"site": "Se", "mean": -2.18, "tensor": [[-2.25, 0.54, -0.6], [0.38, -2.09, -0.36], [-0.37, -0.23, -2.2]]}], "infrared_active_frequencies_cm-1": [60, 60, 78, 81, 84, 92, 112, 142, 155, 164, 166, 168, 177, 187, 195, 301, 305, 337], "permittivity_that_each_adds": [0.01, 0.01, 0.01, 0.06, 0.11, 0.36, 0.02, 0.02, 0.01, 0.36, 0.4, 0.21, 0.19, 0.11, 0.24, 0.25, 0.24, 0.19], "other_optical_frequencies_cm-1": [], "highest_polar_longitudinal_frequency_cm-1": 350}, "ground_state": {"method": "r²SCAN+rVV10", "program": "dft", "energy_above_hull_meV_per_atom": 32, "magnetic_order": "none"}, "notes_on_the_results": {"notes": ["Of the 2.80 that the ions add to the mean permittivity, 0.40 comes from the vibration at 166 cm⁻¹ (kinetic energy 65% Zn and 32% Te), 0.36 from that at 164 cm⁻¹ (60% Zn, 27% Te and 12% Se) and 0.36 from that at 92 cm⁻¹ (48% Te, 23% Se and 21% In). The lowest vibration that adds 0.1 or more is at 84 cm⁻¹ (59% Te, 19% In and 12% Se), and adds 0.11. The polar vibrations' mean frequency, weighted by what each adds and taken over inverse squares, is 151 cm⁻¹. That leaves out those under 84 cm⁻¹, which together add only 0.09.", "The lowest optical vibration's kinetic energy is 49% Te, 21% Zn and 19% In, and the highest one's 84% Al and 11% Se."]}, "run_times": {"this_property": ["r²SCAN+rVV10 finite-difference Γ-point phonons with their ground state (7 atoms, 96 k-points): 3.6 min on 16 vCPUs (Intel Xeon).", "r²SCAN DFPT permittivity and Born charges with their ground state (7 atoms, 96 k-points, 245-point k-mesh for the density and further k-points of its own for the field's response): 3.6 min on 16 vCPUs (Intel Xeon).", "Together these used 1.9 vCPU-hours."]}}